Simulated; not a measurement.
{"title": "Diffusion of Pt through hexagonal NbN, by Nb vacancies", "series": ["Guests in hexagonal NbN, on the Nb site", "Pt in conducting nitrides, on a metal's site"], "method": "Plane-wave PAW DFT in our DFT code, in a neutral periodic cell of the ideal crystal, of fixed size, at 0 K, with no zero-point energy or spin–orbit coupling. The learned potential PET-OMat-S 1.0 proposed starting structures, and gives none of the values. r²SCAN relaxed them with quicker settings: a 2×2×2 k-mesh, a smearing of 0.2 eV, coarser grids, larger cores for a host's late metals, and plane waves that fade out around 390 eV. r²SCAN's energies are single points at those structures, on a 6×6×6 mesh (interpolated from a coarser one) with that cutoff at 570 eV and a search for lower electronic and magnetic states, and are extrapolated from a smearing of 0.1 eV to none. PBEsol, RPBE and optB86b-vdW gave single points on the coarse mesh, with spin only where r²SCAN has moments and with those structures stretched to each one's own lattice, and take r²SCAN's correction for the mesh.", "search": "The potential found 11 forms and tried 59 paths between them. r²SCAN then made 11 relaxations, screened the saddles that could matter by single points, and made 14 climbing-image elastic bands, from bent starts. No saddle's vibrations were calculated. The search allows one vacancy, within 5.2 Å of the guest, and at most one host atom on a wrong site, so it leaves out clusters of vacancies. This is diffusion through the perfect lattice, while in a real film grain boundaries are often much faster.", "definitions": "The migration barrier is the highest saddle of the lowest path found on which the guest can travel without end, over the defect's lowest form. The pair has to travel as a whole, so the vacancy must also get round the guest, or leave it and come back. A binding energy is positive where the two attract. The activation energies are the highest saddle over the lone guest on its site, with and without the cost of making the vacancy, and hold at low temperature while few guests are paired. But where a vacancy costs less than the binding energy, most guests on these sites are paired in equilibrium, so the one with equilibrium vacancies counts from the pair, and equals the migration barrier. Clusters aren't allowed for. A guest that prefers another sort of site has to pay that difference too. A removed host atom goes to a reservoir at either of two limits. Each is where the host meets that pure element (body-centred cubic Nb; N₂ gas) or, if that comes first, where the other element's vacancies cost nothing. Each method has its own limits, which are named as in r²SCAN. These are outer bounds, which ignore antisites, the host's other compounds and any that the guest would form. A relaxation volume is by how much the defect would swell the crystal at a fixed shape (which the bulk modulus also assumes), and directions are on the conventional cell's three axes.", "known_errors": "Against measurements, the main method's activation energies with equilibrium vacancies, taken at a pure element's chemical potential or midway between the two and not at these records' narrower limits, were 51% off on average (2.25 eV, and at worst 101% too high, for Mo in MoSi₂) for 10 cases in TiC, ZrC, NbC, NiAl, MoSi₂, TiSi₂, CoSi₂ and TiN, and 9 were too high. That misses our mark for the values. The other functionals erred alike. The cell's size and the search's limits explain a part. The rest, which wasn't tested, is probably that real samples are off stoichiometry, and diffuse by clusters of defects or along boundaries. So diffusion in a real film may be many decades faster. The barrier wasn't checked apart from the other terms. In tests, a final mesh 1.6 times as dense moved 9 barriers by 0.01 eV on average (0.4% of their size, and 0.03 eV at most), and 21 vacancies' formation energies by 0.03 eV on average (1.4% of their size, and 0.13 eV at most). Cells of twice the size moved 14 barriers by 0.09 eV on average (3.0% of their size, and 0.39 eV at most), and 12 vacancies' formation energies by 0.07 eV on average (2.3% of their size, and 0.29 eV at most). VASP in our DFT code's place moved 7 barriers by 0.01 eV on average (0.3% of their size, and 0.02 eV at most), and 4 vacancies' formation energies by 0.01 eV on average (0.3% of their size, and 0.02 eV at most). The search can miss a lower path or form. Of 53 routes that a test searched again, twice as hard and with other potentials, 4 ended with a saddle or a resting form over 0.1 eV lower, and 2 with one that much higher, by up to 23% of the barrier. Binding energies are less sure in proportion. The denser mesh moved 7 of them by 0.03 eV on average (9% of their size, and 0.06 eV at most), and the larger cells moved 10 by 0.04 eV (10%, and 0.14 eV at most).", "host": {"name": "hexagonal NbN", "structure": "WC type", "space_group": "P-6m2 (187)", "r²SCAN lattice constants, Å": [2.953, 2.953, 2.876], "r²SCAN bulk modulus, GPa": 332, "supercell": "128 sites, at least 11.5 Å from their images", "formation energy, eV per atom": {"r²SCAN": -1.33, "PBEsol": -1.33, "RPBE": -0.95, "optB86b-vdW": -1.34}, "r²SCAN mean Bader charges, e": {"Nb": 1.59, "N": -1.59}, "r²SCAN chemical potentials, in eV from the pure elements'": {"Nb-rich": {"Nb": 0.0, "N": -2.66}, "N-rich": {"Nb": -2.66, "N": 0.0}}}, "values": {"migration barrier, eV": {"r²SCAN": 3.12, "PBEsol": 3.23, "RPBE": 2.99, "optB86b-vdW": 3.12}, "vacancy's formation energy, eV": {"against pure Nb": {"r²SCAN": 3.69, "PBEsol": 3.69, "RPBE": 3.07, "optB86b-vdW": 3.71}, "Nb-rich": {"r²SCAN": 3.69, "PBEsol": 3.69, "RPBE": 3.07, "optB86b-vdW": 3.71}, "N-rich": {"r²SCAN": 1.03, "PBEsol": 1.03, "RPBE": 1.17, "optB86b-vdW": 1.04}}, "activation energy with equilibrium vacancies, eV": {"Nb-rich": {"r²SCAN": 5.81, "PBEsol": 5.96, "RPBE": 5.11, "optB86b-vdW": 5.92}, "N-rich": {"r²SCAN": 3.16, "PBEsol": 3.3, "RPBE": 3.2, "optB86b-vdW": 3.25}}, "binding energy of the lowest pair, eV": {"r²SCAN": 0.99, "PBEsol": 0.96, "RPBE": 0.96, "optB86b-vdW": 0.92}, "activation energy at a fixed concentration of vacancies, eV": {"r²SCAN": 2.12, "PBEsol": 2.28, "RPBE": 2.03, "optB86b-vdW": 2.2}, "r²SCAN binding energy of a pair 5.11 Å apart, partly with the quicker settings, eV": -0.13, "the path's highest hop that moves the guest": {"in which": "an atom of Nb moves 1.56 Å", "its top over the lowest pair, eV": {"r²SCAN": 2.79, "PBEsol": 2.79, "RPBE": 2.69, "optB86b-vdW": 2.72}}, "directions": "That barrier is for travel within the (0 0 1) plane or any equivalent. A vacancy that goes further than 5.2 Å from the guest wasn't tried, and might open more directions at that barrier.", "migration barrier in all three dimensions (an upper bound), eV": {"r²SCAN": 3.78, "PBEsol": 3.81, "RPBE": 3.58, "optB86b-vdW": 3.71}, "agreement": "r²SCAN, PBEsol, RPBE and optB86b-vdW put the migration barrier from 2.99 to 3.23 eV, a spread of 8% of r²SCAN's value."}, "rates": {"about": "Each is log₁₀ of a rate in s⁻¹, as ν exp(−E/kT) with that functional's energy. ν is 4 THz, the frequency in a sine-shaped well of the limiting hop's r²SCAN height, length and mass. That leaves out the entropy and the number of equivalent hops, which can add two or more decades, and an error of 0.1 eV is 0.75 decades at 400 °C.", "one pair's passages over the highest saddle": {"100 °C": {"r²SCAN": -29.5, "PBEsol": -31.1, "RPBE": -27.8, "optB86b-vdW": -29.5}, "400 °C": {"r²SCAN": -10.7, "PBEsol": -11.6, "RPBE": -9.8, "optB86b-vdW": -10.8}, "800 °C": {"r²SCAN": -2.0, "PBEsol": -2.6, "RPBE": -1.4, "optB86b-vdW": -2.0}}}, "the lowest form, in r²SCAN": {"form": "The guest lies off the sites, 1.43 Å from the nearest. Empty sites: Nb (1.4 Å from the guest), Nb (1.4 Å from the guest).", "guest's nearest atoms' distances, Å": {"N": [2.0, 2.0, 2.0]}, "guest's Bader charge, e": 0.18, "guest's Bader volume, Å³": 20.2, "guest's moment, μB": 0.0, "relaxation volume, Å³": -1.8, "atoms around the guest (x y z from it, Å)": "N -1.73 -1.00 0.01; N 0.00 2.00 0.01; N 1.73 -1.00 0.01; Nb -2.94 -0.03 -1.45; Nb -1.44 2.56 -1.45; Nb -1.49 -2.53 -1.45; Nb 1.45 2.56 -1.45; Nb 1.50 -2.53 -1.45; Nb 2.94 -0.03 -1.45; Nb -2.94 -0.03 1.46; Nb -1.44 2.56 1.46; Nb -1.49 -2.53 1.46; Nb 1.45 2.56 1.46; Nb 1.50 -2.53 1.46; Nb 2.94 -0.03 1.46; N -2.94 1.70 0.01; N 0.00 -3.39 0.01; N 2.94 1.70 0.01; N -1.57 -0.91 -2.94; N 0.00 1.81 -2.94; N 1.57 -0.91 -2.94; N -1.57 -0.91 2.95"}, "the highest saddle, in r²SCAN": {"on a hop in which": "an atom of Nb moves 2.68 Å", "that atom's nearest atoms' distances, Å": {"N": [1.93, 1.96, 2.47]}, "guest's nearest atoms' distances, Å": {"N": [2.24, 2.24, 2.28, 2.53, 2.53, 2.63], "Nb": [2.66, 2.86, 2.86, 2.86]}, "guest's Bader charge, e": -0.1, "guest's Bader volume, Å³": 17.3, "guest's moment, μB": 0.0, "relaxation volume, Å³": 0.2, "atoms around the guest (x y z from it, Å)": "N 0.10 1.82 1.29; N -1.53 -1.00 1.29; N 1.56 -0.90 1.39; N 0.09 1.81 -1.76; N -1.52 -0.99 -1.77; N 1.58 -0.91 -1.90; Nb 0.07 -0.04 2.66; Nb -1.35 2.51 -0.23; Nb -2.85 -0.08 -0.23; Nb 2.43 -1.49 -0.27; Nb 1.57 2.45 -0.24; Nb -1.34 -2.58 -0.24; Nb 0.06 -0.04 -3.04"}, "path": {"about": "Energies here are r²SCAN's with the quicker settings, over form A, which is the lowest with the final ones. These hops can be repeated without end, and each round advances the guest by 2.56 Å along [1 -1 0] on average.", "forms": {"A": {"energy, eV": 0.0, "form": "The guest lies off the sites, 1.43 Å from the nearest. Empty sites: Nb (1.4 Å from the guest), Nb (1.4 Å from the guest)."}, "B": {"energy, eV": 0.85, "form": "The guest is on a site of Nb, 0.46 Å from its centre. Empty site: Nb (2.5 Å from the guest)."}, "C": {"energy, eV": 2.73, "form": "The guest is on a site of Nb, 0.49 Å from its centre. Empty or shared sites: Nb (3.3 Å from the guest), Nb (3.3 Å from the guest). An atom of Nb (2.5 Å from the guest) lies off the sites, 2.01 Å from an atom of N."}, "D": {"energy, eV": 0.87, "form": "The guest is on a site of Nb, 0.23 Å from its centre. Empty site: Nb (3.0 Å from the guest)."}}, "hops": [{"from": "B", "to": "C", "in which": "an atom of Nb moves 1.56 Å", "top, eV": 2.79}, {"from": "C", "to": "B", "in which": "an atom of Nb moves 1.56 Å", "top, eV": 2.79}, {"from": "B", "to": "D", "in which": "the guest moves 0.53 Å", "top, eV": 0.91}, {"from": "D", "to": "D", "in which": "an atom of Nb moves 2.68 Å", "top, eV": 3.1}, {"from": "D", "to": "B", "in which": "the guest moves 0.53 Å", "top, eV": 0.91}, {"from": "B", "to": "B", "in which": "the guest moves 2.08 Å", "top, eV": 2.67}]}, "run_times": ["r²SCAN relaxation of the perfect supercell, in our DFT code (128 atoms): 78 s on 16 vCPUs (AMD EPYC).", "r²SCAN single points at the full cutoff, on the fine mesh with a search for lower electronic states, and on the coarse mesh, in our DFT code, 7 runs (127 to 128 atoms): 37 to 189 s each on one H100.", "single points in PBEsol, RPBE, optB86b-vdW, in our DFT code, 4 runs (127 to 128 atoms): 11 to 85 s each on one H100.", "relaxations of a reference crystal or molecule in each functional, in our DFT code, 8 runs (1 to 2 atoms): 7 to 24 s each on 8 vCPUs (AMD EPYC).", "a search for forms and paths with the learned potential PET-OMat-S 1.0, which only proposes structures (127 atoms): 869 s on 8 vCPUs (AMD EPYC).", "a stretch of the search for the lowest path, which is many r²SCAN relaxations and elastic bands, in our DFT code (127 atoms): 298 s on one H100.", "a search for single sites' forms with the learned potential PET-OMat-S 1.0, which only proposes structures, 2 runs (127 to 128 atoms): 68 to 329 s each on 4 vCPUs (AMD EPYC, Intel Xeon).", "r²SCAN relaxations of one site, in our DFT code, 2 runs (127 to 128 atoms): 56 to 106 s each on 8 vCPUs (AMD EPYC)."]}